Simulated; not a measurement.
{"formula": "Ca2Ni2Ge", "space_group": "Fdd2", "property": "band gap", "method": {"name": "HSE06, without phonons or spin–orbit coupling", "program": "dft", "known_error": "In our tests HSE06 closed several narrow gaps, of up to 0.3 eV, and an optical one of 0.75 eV. A zero can also be false where the real crystal has a lower symmetry."}, "structure": {"cell": {"a": 9.313, "b": 14.908, "c": 5.494}, "sites": [["Ca", "16b", 0.0827, 0.202, 0], ["Ni", "16b", 0.0925, 0.1272, 0.4955], ["Ge", "8a", 0, 0, 0.2787]], "relaxed_in": "r²SCAN", "starting_structure": "a guess, made by putting other elements into another crystal's structure, and relaxing or resizing it with learned potentials"}, "values": {"band_gap_eV": 0.0}, "ground_state": {"method": "r²SCAN", "program": "dft", "energy_above_hull_meV_per_atom": 35, "band_gap_eV": 0.0, "magnetic_order": "none"}, "run_times": {"this_property": ["HSE06 single point with band energies (10 atoms, 75 k-points, bands at 11 k-points): 31 s on 16 vCPUs (AMD EPYC)."]}}